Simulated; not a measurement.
{"formula": "V2MoNi", "space_group": "P4/mmm", "property": "relaxed structure and formation energy", "method": {"name": "r²SCAN", "program": "dft", "known_error": "On magnetic metals in our tests, it missed measured formation enthalpies by 0.08 eV per atom and volumes by 2% on average. Its competing phases and elements may have used any of our builds. Put on one zero, their energies agreed within 0.13 meV per atom in nine of ten, but about one magnetic run in fifty ended in another state."}, "notes": ["A learned potential took the relaxation's first steps, and DFT finished it. No distortion of lower symmetry was looked for, except any that an order of spins or orbitals brings, so the crystal may be unstable against one.", "The hull is built from a list of measured and predicted phases of these elements, in the same method. Most of those were relaxed by a learned potential and then loosely by DFT, which in a few left the potential's cell as it was.", "In our tests the cohesive energies of 22 transition metals missed by 0.4 eV per atom on average, and a compound carries its elements' errors in proportion.", "The states at the Fermi level are averaged over about 0.1 eV.", "The formation energy is relative to bcc V, bcc Mo and ferromagnetic fcc Ni.", "Our list of phases has no other structure of this formula, so none was compared.", "r²SCAN can give a metal moments that are too large, or that the real one lacks, and can choose the wrong order."], "values": {"formation_energy_eV_per_atom": -0.092, "energy_above_hull_meV_per_atom": 79, "cohesive_energy_eV_per_atom": 5.0, "band_gap_eV": 0.0, "states_at_fermi_level_per_eV_per_atom": 0.71, "unenhanced_sommerfeld_coefficient_mJ_per_K2_per_mol_of_atoms": 1.67, "density_g_per_cm3": 8.04, "volume_Å3_per_atom": 13.25, "magnetic_order": "ferrimagnetic", "kind_of_order_is_decided_in_this_method": true, "net_moment_μB_per_formula_unit": 1.66, "dimensions_of_bonding": 3, "is_polar": false, "nearest_neighbours_Å": {"V–Mo": 2.58, "V–Ni": 2.58}, "neighbours": {"V": "4 Mo at 2.58 Å, 4 Ni at 2.58 Å and 6 V (4 at 2.93 and 2 at 3.08 Å)", "Mo": "8 V at 2.58 Å, 4 Ni at 2.93 Å and 2 Mo at 3.08 Å", "Ni": "8 V at 2.58 Å and 4 Mo at 2.93 Å"}, "shortest_distances_of_other_pairs_Å": {"Ni–Ni": 3.08}, "lowest_mixture_of_other_formulas": [{"formula": "V3Ni2", "space_group": "P2/m", "share_of_atoms": 0.521, "formation_energy_eV_per_atom": -0.192, "structure_is_from": "the Materials Project"}, {"formula": "V2Mo3", "space_group": "R-3m", "share_of_atoms": 0.417, "formation_energy_eV_per_atom": -0.137, "structure_is_from": "Alexandria"}, {"formula": "VNi2", "space_group": "Immm", "share_of_atoms": 0.062, "formation_energy_eV_per_atom": -0.226, "structure_is_from": "the Materials Project"}], "energy_above_that_mixture_meV_per_atom": 79}, "structure": {"cell": {"a": 4.148, "c": 3.081}, "sites": [["V", "2e", 0, 0.5, 0.5], ["Mo", "1a", 0, 0, 0], ["Ni", "1c", 0.5, 0.5, 0]], "relaxed_in": "r²SCAN", "before_relaxation": {"source": "a calculated one from the Alexandria database", "space_group": "P4/mmm", "cell": {"a": 4.146, "c": 3.121}, "sites": [["V", "2e", 0, 0.5, 0.5], ["Mo", "1a", 0, 0, 0], ["Ni", "1c", 0.5, 0.5, 0]]}}, "run_times": {"relaxation_and_ground_state": ["The learned potential PET-OMat, first guess at the structure, which DFT may not use (4 atoms): 11 s on 4 vCPUs (AMD EPYC).", "r²SCAN single point, 2 runs (4 atoms, spin-polarised): 11 s (160 k-points) and 34 s (588 k-points, light settings) on 4 vCPUs (Intel Xeon).", "r²SCAN relaxation (4 atoms, 686 k-points, spin-polarised, 5 steps): 15 s on 4 vCPUs (Intel Xeon).", "r²SCAN relaxation (4 atoms, 3,840 k-points, spin-polarised, 6 steps): 27 s on 16 vCPUs (Intel Xeon).", "r²SCAN single point, 13 runs (light settings): from 5 s (4 atoms, 588 k-points) to 43 s (8 atoms, 288 k-points, spin-polarised) on 4 vCPUs (Intel Xeon), summing to 4.0 min.", "r²SCAN single point with band energies (4 atoms, 3,840 k-points, bands at 354 k-points, spin-polarised): 8 s on 16 vCPUs (Intel Xeon).", "Together these used 30 vCPU-minutes."]}}